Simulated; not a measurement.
{"formula": "Ga7AlAs8", "space_group": "F-43m", "property": "thermal expansion", "method": {"name": "the quasi-harmonic approximation to first order (Grüneisen's relation), by finite displacements in r²SCAN", "program": "The DFT code for the forces and stresses, with our own scripts for the phonons and their sums", "known_error": "In our test of r²SCAN on 31 insulators without moments, mostly simple and all bonded in three dimensions, the mean coefficient near 300 K was typically 9% from the measured one, and nine in ten were within 20%."}, "notes": ["The phonons are frozen waves at 3 special wavevectors, in supercells of up to 64 atoms, with the crystal pulled and pushed by up to 0.8%.", "The modes and the stiffness are kept as at 0 K, so above 300 K a real crystal's coefficient usually rises further than these do.", "The full quasi-harmonic approximation, which lets the crystal soften as it swells and here, as a simplification, takes each frequency as a straight line in the strain, tends to overshoot in insulators.", "The listed modes are at the volume of 0 K, and their Grüneisen parameters are for pressure from all sides. A single mode's is less sure than a group's, above all at a low frequency.", "Left out are defects, melting and other changes of phase, and any anharmonicity beyond the modes' shift with strain.", "A mean coefficient is over the directions, and at one temperature unless a range is named. The bulk moduli are Reuss's bound. Those at 0 and 300 K are the static lattice's at those temperatures' volumes, so they have only the softening that comes from swelling. The modes are grouped by frequency, and their Grüneisen parameters are weighted by heat capacity. Those, the thermal pressures and any compliances are at the volume of 0 K with zero-point motion, and the mean coefficient is the thermal pressure over three times the modulus there.", "Wavevectors q are in the reciprocal axes of the conventional cell."], "structure": {"cell": {"a": 11.337}, "sites": [["Ga", "4a", 0, 0, 0], ["Ga", "24g", 0.0002, 0.25, 0.25], ["Al", "4b", 0.5, 0.5, 0.5], ["As", "16e", 0.3751, 0.3751, 0.3751], ["As", "16e", 0.875, 0.875, 0.875]], "relaxed_in": "r²SCAN", "starting_structure": "an ordered model of a disordered alloy, made by putting other elements into a structure from the Materials Project or the Crystallography Open Database and relaxing it with the learned potential PET-OMat"}, "values": {"mean_linear_expansion_at_300_K_1e-6_per_K": 6.3, "mean_linear_expansion_by_temperature_1e-6_per_K": {"100 K": 2.7, "200 K": 5.4, "300 K": 6.3, "400 K": 6.6, "500 K": 6.8, "700 K": 6.9, "1000 K": 7.0, "1300 K": 7.0}, "mean_linear_expansion_from_300_to_1000_K_1e-6_per_K": 6.8, "fully_quasi_harmonic_expansion_at_300_K_1e-6_per_K": 6.4, "mean_gruneisen_parameter_at_300_K": 0.81, "mean_frequency_by_third_of_the_modes_cm-1": {"lowest": 85, "middle": 204, "highest": 276}, "gruneisen_parameter_by_third_of_the_modes": {"lowest": -0.1, "middle": 1.2, "highest": 1.4}, "part_of_mean_expansion_by_third_of_the_modes_1e-6_per_K": {"lowest": -0.2, "middle": 3.1, "highest": 3.4}, "thermal_pressure_at_300_K_MPa_per_K": 1.4, "zero_point_swelling_percent_of_volume": 0.38, "volume_at_300_K_Å3_per_atom": 22.93, "density_at_300_K_g_per_cm3": 5.04, "static_bulk_modulus_GPa": 73, "bulk_modulus_at_0_K_GPa": 72, "bulk_modulus_at_300_K_GPa": 71, "heat_capacity_at_constant_pressure_at_300_K_J_per_K_mol_atoms": 23.2, "specific_heat_at_300_K_J_per_g_K": 0.332, "calculated_wavevectors": [{"at": "q = (1/2, 0, 0)", "percent_of_zone": 25.0, "modes_as_cm-1_and_gruneisen_parameter": [[46, 0.4], [46, 0.4], [69, 1.2], [70, -0.7], [71, -0.6], [73, -0.6], [73, -0.6], [82, -0.6], [82, -0.6], [85, 0.0], [87, -0.2], [87, -0.2], [88, 0.0], [92, -0.4], [103, -0.4], [103, -0.4], [103, -0.3], [182, 0.9], [184, 1.0], [185, 0.89], [185, 0.89], [192, 1.0], [205, 1.32], [209, 1.23], [224, 1.15], [224, 1.15], [235, 1.51], [236, 1.44], [239, 1.47], [239, 1.47], [247, 1.67], [247, 1.67], [249, 1.56], [249, 1.56], [251, 1.48], [252, 1.48], [255, 1.57], [256, 1.42], [256, 1.35], [256, 1.35], [259, 1.27], [261, 1.35], [261, 1.37], [261, 1.37], [280, 1.12], [352, 1.36], [352, 1.36], [367, 1.25]]}, {"at": "q = (1/2, 1/2, 0)", "percent_of_zone": 50.0, "modes_as_cm-1_and_gruneisen_parameter": [[48, -0.1], [65, 0.5], [68, -0.5], [71, -0.5], [81, 0.1], [81, 0.1], [83, -0.6], [86, -0.4], [87, -0.3], [91, -0.1], [93, -0.3], [96, -0.2], [98, 1.0], [104, -0.2], [105, 0.2], [108, 0.2], [121, 0.1], [159, 1.0], [162, 1.0], [178, 1.14], [182, 1.14], [187, 0.88], [188, 0.95], [202, 1.24], [217, 1.28], [224, 1.47], [227, 1.45], [237, 1.37], [241, 1.4], [247, 1.5], [247, 1.63], [247, 1.48], [248, 1.6], [248, 1.58], [250, 1.53], [252, 1.47], [253, 1.39], [256, 1.35], [258, 1.38], [259, 1.44], [261, 1.47], [262, 1.45], [262, 1.32], [264, 1.21], [274, 1.14], [349, 1.38], [351, 1.37], [364, 1.27]]}, {"at": "W", "percent_of_zone": 25.0, "modes_as_cm-1_and_gruneisen_parameter": [[74, 0.0], [75, 0.0], [75, 0.0], [78, -0.1], [86, 0.2], [86, 0.2], [87, 0.2], [89, 0.1], [90, -0.2], [94, -0.2], [94, -0.1], [99, -0.1], [114, 0.1], [115, 0.1], [118, 0.1], [123, 0.2], [137, 1.1], [139, 1.1], [139, 1.1], [151, 0.9], [181, 1.12], [183, 1.08], [185, 1.15], [186, 1.14], [216, 1.39], [218, 1.35], [223, 1.38], [224, 1.37], [246, 1.49], [247, 1.5], [247, 1.47], [247, 1.55], [247, 1.63], [248, 1.58], [248, 1.54], [250, 1.49], [251, 1.47], [251, 1.47], [262, 1.49], [262, 1.49], [262, 1.49], [265, 1.36], [267, 1.15], [268, 1.18], [269, 1.15], [345, 1.41], [347, 1.39], [365, 1.27]]}]}, "ground_state": {"method": "r²SCAN", "program": "dft", "energy_above_hull_meV_per_atom": 1, "magnetic_order": "none"}, "notes_on_the_results": {"notes": ["As a check, a set that samples the zone more coarsely (2 special wavevectors, in supercells of up to 32 atoms) gives a mean coefficient of 6.2 × 10⁻⁶/K and a mean Grüneisen parameter of 0.80. Both sets were chosen by the learned potentials PET-OMAD and PET-MAD, which give 5.8 and 6.6 × 10⁻⁶/K for the mean coefficient, on structures that the potentials relaxed and DFT didn't.", "In the coarser set of wavevectors, the Grüneisen parameters of the groups of modes differ by up to 0.07, and their mean frequencies by up to 4%.", "Modes with a negative Grüneisen parameter cancel 8% of what the rest adds to the mean coefficient. In the coarser set that share is 9%.", "In DFT the crystal has no imaginary mode at the wavevectors that were calculated for these numbers, near the volume that zero-point motion gives it. It is stable throughout the zone in the learned potentials PET-OMAD, PET-MAD and PET-OMat, on structures that the potentials relaxed and DFT didn't.", "A separate calculation of its harmonic spectrum, by frozen waves, found no imaginary mode at its own wavevectors.", "The remaining notes are on the crystal's structure and ground state.", "At its size, the gap in r²SCAN is typically 20 to 40% too narrow, by our tests, and can be under half the real one."]}, "run_times": {"this_property": ["The learned potential PET-OMAD, relaxation, and quasi-harmonic phonons in supercells (16-atom unit cell): 73 s on 4 vCPUs (AMD EPYC).", "The learned potential PET-MAD, relaxation, and quasi-harmonic phonons in supercells (16-atom unit cell): 2.0 min on 4 vCPUs (AMD EPYC).", "The learned potential PET-OMat, relaxation, and quasi-harmonic phonons in supercells (16-atom unit cell): 91 s on 4 vCPUs (AMD EPYC).", "r²SCAN single point, 12 runs (16 atoms, 4×4×4 k-mesh): 17 to 22 s each on 4 vCPUs (AMD EPYC), summing to 3.8 min.", "r²SCAN single point, 96 runs: from 28 s (32 atoms, 32 k-points) to 3.0 min (64 atoms, 3×3×3 k-mesh) on 16 vCPUs, summing to 1.8 h.", "Together these used 29 vCPU-hours."]}}